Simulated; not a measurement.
{"formula": "AgGa2Al", "space_group": "P3m1", "property": "electric field gradients and quadrupole couplings", "method": {"name": "r²SCAN", "program": "dft", "known_error": "In our tests on 74 crystals, 83 quadrupole couplings of various elements lay typically 10% from the measured ones, and within 25% four times in five, though small ones can be far off."}, "notes": ["The gradients are for atoms at rest. Vzz is the tensor's principal value of largest size. A coupling is the size of eQVzz/h, for the isotope's tabulated quadrupole moment Q (Stone, IAEA, INDC(NDS)-0833, 2021). A site's number counts its element's sites in the structure's order."], "caution": "Some of these results are doubtful; see the notes after them.", "structure": {"cell": {"a": 2.926, "c": 9.362}, "sites": [["Ag", "1a", 0, 0, 0], ["Ga", "1a", 0, 0, 0.2816], ["Ga", "1b", "1/3", "2/3", 0.7612], ["Al", "1c", "2/3", "1/3", 0.5217]], "relaxed_in": "r²SCAN", "starting_structure": "a calculated one from the Alexandria database"}, "values": {"sites": {"Ag": {"Vzz_1e21_V_per_m2": 0.88, "asymmetry": 0.0}, "Ga1": {"Vzz_1e21_V_per_m2": -4.19, "asymmetry": 0.0, "isotope": "69Ga", "quadrupole_coupling_size_MHz": 17.3, "highest_NQR_line_MHz": 8.66}, "Ga2": {"Vzz_1e21_V_per_m2": -4.1, "asymmetry": 0.0, "isotope": "69Ga", "quadrupole_coupling_size_MHz": 17.0, "highest_NQR_line_MHz": 8.48}, "Al": {"Vzz_1e21_V_per_m2": 0.0}}}, "ground_state": {"method": "r²SCAN", "program": "dft", "energy_above_hull_meV_per_atom": 118, "magnetic_order": "none"}, "notes_on_the_results": {"notes": ["At Al, Vzz is under 0.005 in size, and is counted as zero.", "At Ag, Ga1 and Ga2, a coarser mesh of k-points may change the gradient by up to a quarter, or by 0.04 × 10²¹ V/m² where it is small."]}, "run_times": {"this_property": ["r²SCAN single point with electric field gradients (4 atoms, 17,328 k-points): 33 s on 16 vCPUs (Intel Xeon).", "r²SCAN single point with electric field gradients (4 atoms, 6,075 k-points): 48 s on 4 vCPUs (Intel Xeon).", "Together these used 12 vCPU-minutes."]}}